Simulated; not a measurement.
{"property": "core-level binding energies and their shifts (XPS)", "surface": "Ir(111), with a quarter layer of O in fcc hollows (2×2)", "species": "TaCl5 (tantalum pentachloride), adsorbed whole. Its Ta is bonded to 1 O of the surface; 2 of its Cl are each bonded to 1 Ir of the surface. Within the slab 2 Ir–O bonds opened.", "structure_from": "r²SCAN+rVV10 in our DFT code relaxed it, after a search with a learned potential. It's the lowest structure found in which the adsorbate stays whole, but the search also met a lower product of a reaction. In that functional it lies at -2.85 eV from the clean slab and the free adsorbate.", "series": ["Core levels after adsorption of compounds of Ta on Ir(111), with a quarter layer of O in fcc hollows (2×2), changing the ligands", "Core levels after adsorption of the compounds MCl5 on Ir(111), with a quarter layer of O in fcc hollows (2×2), changing the central atom M", "Core levels after adsorption of TaCl5 on metals with adsorbed O, changing the metal, with its usual cover of O"], "slab": "The slab was cut from the bulk crystal, with 4 atomic layers. The lowest 2 are held at the bulk's places. Here its cell has 64 Ir, 4 O, Ta and 5 Cl in all, on 1.02 nm², which makes 0.98 of the added species per nm².", "definition": "A binding energy is the energy that takes one electron out of that atom's core shell, with the other electrons relaxed and the nuclei held, as in the main line of an X-ray photoelectron spectrum (XPS). It counts from the Fermi level. For a shift from a gas, the clean face's work function is added. A shift is this line less the other, so that a positive one is a higher binding energy. Its initial-state part is the change in the depth of the shell's Kohn–Sham level without a hole, and its final-state part is the rest, which is negative where the hole is better screened. Satellites, multiplets and vibrations are left out.", "method": "Plane-wave PAW DFT in VASP 6.6.1, in r²SCAN, RPBE and PBEsol, all on that one structure, with a cutoff of 450 eV, real-space projectors, Gaussian smearing of 0.15 eV, a shifted 3×3 mesh, and the Coulomb kernel cut off across the vacuum. The PAW files are Ir, O, Ta_pv and Cl_GW. Each energy is the difference of two self-consistent total energies, with and without the hole (ΔSCF). The hole is spherical and has no spin, and the rest of the core is frozen. The runs have no spin. The electron goes to the Fermi level. Our own classical correction, for a charge and its mirror image with the calculated dipole, takes out the repulsion of the hole's periodic images. Charges are Bader's, from critic2, and count the hole's own. They're only a rough guide to a shift, since a hole makes its atom's basin swell, and the border between two atoms of one element moves easily. So a species' gain of Bader electrons overstates what the hole draws from the slab, most of all where its atom is bonded to the surface. A bond here is a distance within about 0.4 Å of the sum of two covalent radii.", "scale": "The calculation gives only differences, so each functional is made to match one measured line of each element, which no shift depends on: Ta 4f7/2 at 21.6 eV from the Fermi level in tantalum (as given by the X-Ray Data Booklet); Cl 2p3/2 at 207.39 eV in HCl gas (as given by Beach, 1985); Ir 4f7/2 at 60.8 eV from the Fermi level in iridium (as given by the X-Ray Data Booklet); O 1s at 539.9 eV in H2O gas (as given by Ozaki et al., 2016).", "known_errors": "Our lab check was on faces of metals, clean and with atoms or small molecules. r²SCAN missed 19 measured shifts of the substrate's own top atoms by 0.07 eV on average, or 20% of their mean size (RPBE by 0.06 eV and PBEsol by 0.06 eV), and by 0.1 at most, and had the right sign in 15 of the 15 of 0.2 eV or more. It missed 34 binding energies by 0.20 eV on average, or 0.05% (RPBE by 0.26 eV and PBEsol by 0.27 eV), and by 0.7 at most. In a change of those from one species or surface to another it missed by 0.29 eV, or 23% of the changes' mean size. That met our own marks. It had no case like this one, with such a species on this sort of substrate, so these values' errors may be larger. A transition metal's own line in a compound is less sure: r²SCAN missed 6 measured shifts of Ti, Cr, Fe and Co between gases by 0.45 eV on average, or 18% (HSE06 by 0.30 eV). The scale of Ta is set in a metallic crystal, and carries over to other materials less well. On such scales r²SCAN's binding energies of gases were off from measurements by -0.1 to +0.1 eV for Sn, -1.2 to -0.3 eV for Ti, -1.1 to -0.3 eV for Cr, +0.3 to +0.4 eV for Fe and +0.2 to +0.9 eV for Co (at most 0.3%), and no other element was tested. A distance between such a line and another element's has that error too, and shifts between like compounds should be surer. On the molecules by which we chose the PAW files, r²SCAN's shifts differed on average from those of all-electron PySCF, whose whole core relaxes, by 0.19 eV for Ta (6%; 3 molecules; 0.07 eV in the final-state part alone), 0.09 eV for Cl (3%; 7 molecules; 0.03 eV in the final-state part alone) and 0.03 eV for O (2%; 8 molecules; 0.05 eV in the final-state part alone). No all-electron calculation has tested the frozen core of Ir. In tests on Al, Cu or Ru, a line moved by 0.02 eV on average and 0.07 at most with the holes twice as far apart, at the same coverage (6 holes, in PBEsol); by 0.01 eV on average and 0.02 at most with a finer k-mesh (6 holes, in PBEsol); by 0.04 eV on average and 0.14 at most with a cutoff of 600 eV and exact projectors (6 holes, in r²SCAN). At the top of a tall species the holes' distance moved one by 0.11 eV. No thicker slab of a metal was tested. No shift of a surface species from a free molecule was checked against measurements, and such a one also has the error of the face's vacuum level. The lines are for this coverage, and include the field of the species in the other cells. In three PBEsol tests outside metals, a quarter of the coverage moved a line by 0.14 to 0.37 eV, or 14 to 27% of the species' change to the vacuum level. A line also depends on its structure: bonds 0.02 Å shorter moved one molecule's Hf 4f by 0.22 eV.", "substrate": {"about": "Its own lines are of a hole in a supercell of 64 atoms of the bulk crystal, at the slab's calculated lattice. The scales' crystals have lattices of their own, so even a pure metal's line can differ a little from the one that sets its scale.", "binding_energy_eV": {"Ir 4f7/2": {"r²SCAN": 60.81, "RPBE": 60.81, "PBEsol": 60.81}}, "clean_face's_work_function_eV": {"r²SCAN": 5.71, "RPBE": 5.47, "PBEsol": 5.73}, "work_function_with_the_species_in_r²SCAN_eV": 6.41}, "lines": [{"line": "Ta 4f7/2", "atom": "Ta1", "which_is": "Ta in TaCl5, bonded to 5 Cl, and to O of the surface", "atoms_like_it_with_itself": 1, "bond_lengths_ang": {"Cl": [2.27, 2.28, 2.34, 2.61, 2.66], "surface O": [1.82]}, "height_over_the_clean_face's_outermost_heavy_atom_ang": 2.4, "binding_energy_eV": {"r²SCAN": 24.9, "RPBE": 24.58, "PBEsol": 24.45}, "shifts": [{"from": "free TaCl5's Ta bonded to 5 Cl", "eV": {"r²SCAN": -3.23, "RPBE": -3.26, "PBEsol": -3.07}, "initial-state_part_in_r²SCAN_eV": -0.99, "final-state_part_in_r²SCAN_eV": -2.24}], "in_r²SCAN": {"bader_charge_without_and_with_the_hole_e": [2.54, 2.19], "species'_gain_of_bader_electrons_with_the_hole": 0.97, "correction_for_the_hole's_images_already_included_eV": -0.01}}, {"line": "Cl 2p3/2", "atom": "Cl2", "which_is": "Cl in TaCl5, bonded to Ta, and to Ir of the surface", "atoms_like_it_with_itself": 2, "bond_lengths_ang": {"Ta": [2.61], "surface Ir": [2.37]}, "height_over_the_clean_face's_outermost_heavy_atom_ang": 1.2, "binding_energy_eV": {"r²SCAN": 197.85, "RPBE": 197.96, "PBEsol": 198.01}, "shifts": [{"from": "free TaCl5's Cl bonded to Ta (the mean of 5 such atoms, at 205.97 eV in r²SCAN, which lie from 205.54 to 206.26)", "eV": {"r²SCAN": -2.4, "RPBE": -2.43, "PBEsol": -2.23}, "initial-state_part_in_r²SCAN_eV": -0.02, "final-state_part_in_r²SCAN_eV": -2.38}], "in_r²SCAN": {"bader_charge_without_and_with_the_hole_e": [-0.46, 0.03], "species'_gain_of_bader_electrons_with_the_hole": 0.58, "range_of_the_like_atoms'_initial-state_shifts_from_this_one_eV": [0.0, 0.07], "correction_for_the_hole's_images_already_included_eV": -0.02}}, {"line": "Cl 2p3/2", "atom": "Cl3", "which_is": "Cl in TaCl5, bonded to Ta", "atoms_like_it_with_itself": 1, "bond_lengths_ang": {"Ta": [2.34]}, "height_over_the_clean_face's_outermost_heavy_atom_ang": 3.9, "binding_energy_eV": {"r²SCAN": 197.47, "RPBE": 197.6, "PBEsol": 197.59}, "shifts": [{"from": "free TaCl5's Cl bonded to Ta (the mean of 5 such atoms, at 205.97 eV in r²SCAN, which lie from 205.54 to 206.26)", "eV": {"r²SCAN": -2.78, "RPBE": -2.79, "PBEsol": -2.64}, "initial-state_part_in_r²SCAN_eV": -1.16, "final-state_part_in_r²SCAN_eV": -1.62}], "in_r²SCAN": {"bader_charge_without_and_with_the_hole_e": [-0.55, 0.05], "species'_gain_of_bader_electrons_with_the_hole": 0.69, "correction_for_the_hole's_images_already_included_eV": -0.2}}, {"line": "Cl 2p3/2", "atom": "Cl4", "which_is": "Cl in TaCl5, bonded to Ta", "atoms_like_it_with_itself": 2, "bond_lengths_ang": {"Ta": [2.28]}, "height_over_the_clean_face's_outermost_heavy_atom_ang": 3.2, "binding_energy_eV": {"r²SCAN": 198.18, "RPBE": 198.27, "PBEsol": 198.23}, "shifts": [{"from": "free TaCl5's Cl bonded to Ta (the mean of 5 such atoms, at 205.97 eV in r²SCAN, which lie from 205.54 to 206.26)", "eV": {"r²SCAN": -2.08, "RPBE": -2.12, "PBEsol": -2.0}, "initial-state_part_in_r²SCAN_eV": -0.52, "final-state_part_in_r²SCAN_eV": -1.56}], "in_r²SCAN": {"bader_charge_without_and_with_the_hole_e": [-0.5, 0.08], "species'_gain_of_bader_electrons_with_the_hole": 0.63, "correction_for_the_hole's_images_already_included_eV": -0.12}}, {"line": "Ir 4f7/2", "atom": "Ir5", "which_is": "surface Ir bonded to 9 Ir, and to Cl of the species", "atoms_like_it_with_itself": 2, "bond_lengths_ang": {"Ir": "2.68 to 2.75", "species Cl": [2.37]}, "height_over_the_clean_face's_outermost_heavy_atom_ang": -1.2, "binding_energy_eV": {"r²SCAN": 60.49, "RPBE": 60.5, "PBEsol": 60.51}, "shifts": [{"from": "the substrate's own line", "eV": {"r²SCAN": -0.32, "RPBE": -0.31, "PBEsol": -0.29}, "initial-state_part_in_r²SCAN_eV": -0.37, "final-state_part_in_r²SCAN_eV": 0.05}], "in_r²SCAN": {"bader_charge_without_and_with_the_hole_e": [0.11, -0.06], "range_of_the_like_atoms'_initial-state_shifts_from_this_one_eV": [0.0, 0.23], "correction_for_the_hole's_images_already_included_eV": 0.0}}, {"line": "O 1s", "atom": "O6", "which_is": "surface O bonded to Ir, and to Ta of the species", "atoms_like_it_with_itself": 1, "bond_lengths_ang": {"Ir": [1.97], "species Ta": [1.82]}, "height_over_the_clean_face's_outermost_heavy_atom_ang": 0.7, "binding_energy_eV": {"r²SCAN": 529.75, "RPBE": 529.82, "PBEsol": 530.0}, "in_r²SCAN": {"bader_charge_without_and_with_the_hole_e": [-0.98, -0.66], "correction_for_the_hole's_images_already_included_eV": -0.05}}], "agreement_of_the_functionals": {"shifts_whose_sign_they_agree_on": 5, "shifts_whose_sign_they_disagree_on": 0, "their_mean_span": "0.14 eV, or 6% of the shifts' mean size"}, "clean_face's_top_atoms'_binding_energies_in_r²SCAN_eV": ["O bonded to 3 Ir, 0.0 Å deep: 530.22", "Ir bonded to O and 9 Ir, 1.2 Å deep: 60.71", "Ir bonded to 9 Ir, 1.3 Å deep: 60.08", "Ir bonded to 12 Ir, 3.4 Å deep: 60.88"], "structure": {"about": "In Å, with z along the outward normal. The atoms with lines are numbered, and the rest of the species and the slab's nearest atoms follow.", "cell_ang": [[10.844, 0.0, 0.0], [-5.422, 9.391, 0.0], [0.0, 0.0, 22.0]], "atoms": ["Ta1 0.00 0.00 0.00", "Cl2 -2.26 -0.51 -1.20", "Cl3 -1.49 0.92 1.55", "Cl4 1.89 0.94 0.86", "Ir5 -2.09 -0.42 -3.57", "O6 0.67 -0.41 -1.64", "Cl -0.53 2.29 -1.24", "Cl 0.08 -2.09 0.89", "Ir 0.64 -0.42 -3.61", "Ir -0.72 1.97 -3.60", "Ir -0.74 0.37 -5.75", "Ir -2.08 -1.96 -5.80", "Ir -3.43 0.37 -5.81", "Ir -3.51 -2.74 -3.58", "Ir -4.82 -0.48 -3.58", "Ir -0.69 -2.78 -3.60", "Ir -3.43 1.98 -3.59", "O -2.11 -3.54 -2.35", "O -4.81 1.14 -2.36", "Ir 1.95 -2.76 -3.59", "Ir 3.32 -0.39 -3.65", "Ir 0.64 4.27 -3.66", "Ir 2.02 1.96 -3.67", "Ir -2.11 4.27 -3.60"]}, "run_times": ["the ground state of a slab in VASP, in PBEsol and then RPBE and then r²SCAN (74 atoms): 3,319 s on 16 vCPUs (AMD EPYC).", "a core hole of a slab in VASP, in PBEsol and then RPBE and then r²SCAN, 6 runs (74 atoms): 1,720 to 4,027 s each on 16 vCPUs (AMD EPYC, Intel Xeon)."]}